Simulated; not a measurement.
{"material": "ZnO with Ca on 8.33% of the cation sites, as a (0001) film at -2% biaxial strain", "series": ["ZnO with 4 X on cation sites, in a cell of 48 formula units, as a film at -2% strain: the element X changes", "ZnO with 4 Ca on cation sites, in a cell of 48 formula units, as a film: the strain changes", "ZnO with n Ca on cation sites, in a cell of 48 formula units, as a film at -2% strain: the number n changes"], "method": "Plane-wave PAW DFT in our DFT code, with static nuclei, in a neutral periodic cell of 48 formula units, Zn44Ca4O48. Structures were searched with the learned potential PET-MAD, which also proposed the steps, and relaxed on r²SCAN+rVV10's forces at the k-point (¼, ¼, ¼). Values in r²SCAN, PBEsol and LDA are each relaxed again in that functional, on its own lattice, and HSE06's are single points on the r²SCAN+rVV10 structures. Energies, gaps and charges are taken on four k-points that include Γ, after a search for lower electronic states, which also tries spin in the main method, and in the others if the gap is narrow. A gap is between the last filled and the first empty level there, a defect's included. The smooth cutoff is centred at 570 eV, or 510 eV in HSE06. The film is a bulk cell with no surfaces, whose plane is held at this strain from the same composition's stress-free wurtzite phase (positive is tensile). Its height is free. The cations are in one fixed quasi-random arrangement. Coordinations are Hoppe's effective ones, with their weighted bond lengths. The layered structure is the wurtzite's own cell, relaxed with each column's mean buckling held at zero, so it needn't be a minimum. Two cells' levels are lined up by the mean electrostatic potential at their O atoms. There is no vibrational, surface or interface energy.", "known_errors": ["The checks against measurements give mean differences, for r²SCAN+rVV10 unless another method is named. Our marks were set beforehand. A value's is in brackets, and changes between compositions or stresses have to be within 50% of their size, with 80% going the right way.", "The lattice constant a, against AlScN and GaScN films: 0.8% off on 13 values (mark 1%); the changes are 31% off; 9 of 9 go the right way. This met our marks.", "The ratio c/a, against AlScN, AlBN, GaScN and ZnMgO films: 0.9% off on 20 values (mark 1.5%); the changes are 33% off; 12 of 12 go the right way. This met our marks.", "The HSE06 gap, against AlScN, AlBN, AlYN and ZnMgO films: 12% off on 13 values (mark 10%); the changes are 39% off; 7 of 8 go the right way. This missed our marks.", "The dopant's share past which rock salt is lower than wurtzite, against where it first appears in films: 33% off on 4 values (mark 25%). This missed our marks. It's 49% against 35 to 40% in AlScN, 37% against 58% in ZnMgO, and 19% against 30% in AlCrN.", "Other dopants weren't checked, nor the effects of vacancies or strain.", "VASP's r²SCAN+rVV10 differs by 1% on 7 energies (of 339 meV per formula unit on average).", "In undoped crystals, on 33 energies (of 350 meV per formula unit on average), the differences from the RPA are 3% for r²SCAN+rVV10, 5% for r²SCAN, 9% for PBEsol, 6% for LDA and 4% for HSE06.", "A doped cell's stress-free phases are searched twice, the second time harder. So a lower form may remain.", "Another quasi-random arrangement of the dopants changed 36 energies between phases by 5% on average, and 27 meV per formula unit at most."], "energy_over_the_wurtzite_phase_meV_per_formula_unit": {"layered hexagonal (held flat)": {"r²SCAN+rVV10": 315.5, "r²SCAN": 305.4, "PBEsol": 293.2, "LDA": 320.4, "HSE06": 329.6, "methods_agree_on_the_sign": "yes"}}, "lowest_of_these": {"r²SCAN+rVV10": "wurtzite", "r²SCAN": "wurtzite", "PBEsol": "wurtzite", "LDA": "wurtzite", "HSE06": "wurtzite"}, "changes": {"from": "ZnO with Ca on 8.33% of the cation sites, as a (0001) film at 0% biaxial strain", "the layered hexagonal (held flat) phase's energy over the wurtzite phase's, in meV per formula unit": {"r²SCAN+rVV10": 96.4, "r²SCAN": 87.8, "PBEsol": 76.1, "LDA": 85.6, "HSE06": 77.2, "methods_agree_on_the_sign": "yes"}, "the wurtzite phase's gap, in eV": {"r²SCAN+rVV10": -0.03, "r²SCAN": -0.03, "PBEsol": -0.03, "LDA": -0.04, "HSE06": -0.03, "methods_agree_on_the_sign": "too close to tell"}, "the wurtzite phase's last filled and first empty levels, in eV": {"HSE06": [0.08, 0.06]}}, "phases": {"wurtzite": {"search": "PET-MAD relaxed 17 starts, of which 17 kept this phase, and r²SCAN+rVV10 refined 1.", "r²SCAN+rVV10": {"a_A": 3.206, "c_A": 5.33, "c_over_a": 1.663, "mean_u": 0.3718, "least_and_most_buckling_of_a_column_A": [0.56, 0.73], "volume_per_cation_site_A3": 23.72, "by_element": {"Zn": {"coordination": 4.0, "bond_A": 1.959, "bader_charge_e": 1.28}, "Ca": {"coordination": 4.0, "bond_A": 2.183, "bader_charge_e": 1.53}, "O": {"coordination": 3.9, "bond_A": 1.968, "bader_charge_e": -1.3}}, "mean_stress_in_the_plane_GPa": -3.9}, "r²SCAN": {"a_A": 3.216, "c_A": 5.343}, "PBEsol": {"a_A": 3.207, "c_A": 5.347}, "LDA": {"a_A": 3.166, "c_A": 5.284}, "gap_eV": {"r²SCAN+rVV10": 1.42, "r²SCAN": 1.47, "PBEsol": 0.94, "LDA": 1.03, "HSE06": 2.76}}, "layered hexagonal (held flat)": {"r²SCAN+rVV10": {"a_A": 3.206, "c_A": 5.315, "c_over_a": 1.658, "mean_u": 0.5, "least_and_most_buckling_of_a_column_A": [0.0, 0.0], "volume_per_cation_site_A3": 23.65, "by_element": {"Zn": {"coordination": 3.4, "bond_A": 1.89, "bader_charge_e": 1.27}, "Ca": {"coordination": 4.7, "bond_A": 2.221, "bader_charge_e": 1.54}, "O": {"coordination": 3.2, "bond_A": 1.893, "bader_charge_e": -1.29}}, "mean_stress_in_the_plane_GPa": -14.3}, "r²SCAN": {"a_A": 3.216, "c_A": 5.399}, "PBEsol": {"a_A": 3.207, "c_A": 5.444}, "LDA": {"a_A": 3.166, "c_A": 5.328}, "gap_eV": {"r²SCAN+rVV10": 1.42, "r²SCAN": 1.47, "PBEsol": 0.98, "LDA": 1.05, "HSE06": 2.75}, "last_filled_and_first_empty_levels'_shifts_from_the_wurtzite_phase_eV": {"HSE06": [0.07, 0.06]}}}, "r²SCAN+rVV10_structure_of_the_wurtzite_phase": {"cell_A": [[9.617, 0.0, 0.0], [0.0, 11.105, 0.0], [0.0, 0.0, 10.66]], "fractional_positions": {"Zn": "0.9987 0.0029 0.9991; 0.1650 0.2504 0.9971; 0.0021 0.1685 0.2516; 0.1594 0.4160 0.2453; 0.9942 0.9990 0.4996; 0.1599 0.2516 0.5015; 0.9999 0.1673 0.7483; 0.1644 0.4175 0.7548; 0.9979 0.5009 0.9989; 0.1643 0.7493 0.9985; 0.0017 0.6673 0.2494; 0.1617 0.9164 0.2435; 0.9929 0.4986 0.5013; 0.1586 0.7532 0.4984; 0.0017 0.6643 0.7485; 0.1612 0.9147 0.7560; 0.3320 0.0005 0.0011; 0.5010 0.2454 0.0065; 0.3285 0.1713 0.2473; 0.5058 0.4100 0.2456; 0.5060 0.2465 0.4940; 0.3303 0.1617 0.7533; 0.3297 0.5029 0.0138; 0.4978 0.7509 0.9921; 0.3299 0.6769 0.2476; 0.5001 0.9214 0.2420; 0.5038 0.7542 0.5086; 0.3278 0.6691 0.7520; 0.5017 0.9168 0.7555; 0.6687 0.0017 0.9987; 0.8330 0.2490 0.9995; 0.6710 0.1641 0.2503; 0.8369 0.4114 0.2503; 0.6740 0.9961 0.4985; 0.8331 0.2481 0.4997; 0.6682 0.1591 0.7469; 0.8393 0.4138 0.7512; 0.6705 0.4999 0.0027; 0.8367 0.7527 0.9951; 0.8391 0.9210 0.2477; 0.6751 0.4964 0.5059; 0.8370 0.7501 0.5062; 0.6711 0.6690 0.7498; 0.8364 0.9179 0.7501", "Ca": "0.3346 0.9995 0.4972; 0.5004 0.4096 0.7599; 0.3307 0.5030 0.4840; 0.6661 0.6722 0.2549", "O": "0.0008 0.0061 0.1821; 0.1640 0.2518 0.1808; 0.9981 0.1639 0.4362; 0.1435 0.4093 0.4269; 0.0009 0.0015 0.6845; 0.1677 0.2508 0.6874; 0.9993 0.1680 0.9326; 0.1674 0.4186 0.9403; 0.9965 0.5023 0.1829; 0.1631 0.7507 0.1817; 0.9975 0.6632 0.4349; 0.1479 0.9127 0.4259; 0.0010 0.4988 0.6855; 0.1637 0.7523 0.6837; 0.0003 0.6655 0.9324; 0.1647 0.9168 0.9401; 0.3297 0.0036 0.1881; 0.5021 0.2429 0.1891; 0.3298 0.1855 0.4294; 0.5212 0.4095 0.4311; 0.3304 0.9943 0.7035; 0.4986 0.2284 0.6769; 0.3334 0.1680 0.9380; 0.4969 0.4165 0.9650; 0.3337 0.5025 0.2026; 0.4853 0.7598 0.1733; 0.3340 0.6929 0.4307; 0.5200 0.9096 0.4246; 0.3209 0.5061 0.6898; 0.4990 0.7498 0.6934; 0.3304 0.6647 0.9371; 0.5007 0.9201 0.9389; 0.6706 0.9999 0.1825; 0.8354 0.2470 0.1839; 0.6715 0.1608 0.4344; 0.8338 0.4120 0.4343; 0.6680 0.9938 0.6835; 0.8319 0.2482 0.6852; 0.6662 0.1680 0.9324; 0.8338 0.4149 0.9352; 0.6720 0.4886 0.1842; 0.8496 0.7597 0.1773; 0.6682 0.6649 0.4605; 0.8352 0.9115 0.4323; 0.6817 0.5043 0.6883; 0.8380 0.7523 0.6900; 0.6680 0.6666 0.9374; 0.8340 0.9195 0.9335"}}, "run_times": ["one phase's search with PET-MAD, and its r²SCAN+rVV10 relaxations in our DFT code, 2 runs (96 atoms): 113 to 169 s each on 4 vCPUs (AMD EPYC).", "one phase's r²SCAN+rVV10 relaxations in our DFT code as a clamped film, with starts and steps from PET-MAD (96 atoms): 92 s on 8 vCPUs (Intel Xeon).", "one route's r²SCAN+rVV10 relaxations and elastic bands in our DFT code, with starts and steps from PET-MAD (96 atoms): 1,129 s on 8 vCPUs (AMD EPYC 9755).", "r²SCAN+rVV10 single points in our DFT code, with a search for lower electronic states and Bader charges (96 atoms): 512 s on 8 vCPUs (AMD EPYC 9755).", "the phases, bands and saddle relaxed again in r²SCAN, in our DFT code, with steps from PET-MAD (96 atoms): 587 s on 8 vCPUs (AMD EPYC 9755).", "r²SCAN single points in our DFT code, with a search for lower electronic states (96 atoms): 131 s on 8 vCPUs (AMD EPYC 9755).", "the phases, bands and saddle relaxed again in PBEsol, in our DFT code, with steps from PET-MAD (96 atoms): 583 s on 8 vCPUs (AMD EPYC 9755).", "PBEsol single points in our DFT code, with a search for lower electronic states (96 atoms): 75 s on 8 vCPUs (AMD EPYC 9755).", "the phases, bands and saddle relaxed again in LDA, in our DFT code, with steps from PET-MAD (96 atoms): 876 s on 8 vCPUs (AMD EPYC 9755).", "LDA single points in our DFT code, with a search for lower electronic states (96 atoms): 75 s on 8 vCPUs (AMD EPYC 9755).", "HSE06 single points in our DFT code, with a search for lower electronic states (96 atoms): 30 s on one H100."]}